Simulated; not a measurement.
{"formula": "CuPS4", "space_group": "C2/c", "property": "electronic permittivity and Born charges", "method": {"name": "HSE06 perturbation theory, with the ions held, on the structure from r²SCAN+rVV10", "program": "dft", "known_error": "In our tests of HSE06 on 19 crystals without moments, the electronic permittivity was typically 2% from the measured one, and at worst 35% too low."}, "notes": ["The indices and the reflectance, at normal incidence, hold well below the gap and above the vibrations, and the polarisability is by Clausius and Mossotti's relation. A single permittivity is a mean over directions, and the single index and the reflectance follow from the mean electronic permittivity. The principal indices are listed lowest first, and the birefringence is their spread.", "Tensors have x along a and y in the plane of a and b, and a Born tensor is that of the atom at its site's listed position, with a row for each direction of the field. An element's sites are numbered in the structure's order.", "The structure's stability wasn't tested in HSE06.", "The remaining notes are on the crystal's structure and ground state.", "r²SCAN+rVV10 puts Cu's and Ag's filled d levels too high, so such a compound's gap is typically 0.6 to 1.1 eV too narrow, and can close."], "caution": "Some of these results are doubtful; see the notes after them.", "values": {"electronic_permittivity": 5.7, "refractive_index": 2.39, "principal_refractive_indices": [1.963, 2.073, 2.991], "birefringence": 1.028, "reflectance_below_the_gap": 0.168, "electronic_polarisability_Å3_per_formula_unit": 21.0, "electronic_permittivity_tensor": [[8.19, 0, 1.81], [0, 4.3, 0], [1.81, 0, 4.61]], "born_charges_e": [{"site": "Cu", "mean": 0.42, "tensor": [[0.88, 0.2, 0.3], [-0.04, 0.07, -0.09], [0.25, -0.21, 0.32]]}, {"site": "P", "mean": 2.88, "tensor": [[5.57, 0, 2.2], [0, 1.13, 0], [2.45, 0, 1.94]]}, {"site": "S1", "mean": -0.85, "tensor": [[-1.82, 0.3, -0.28], [0.1, -0.32, 0], [-0.74, 0.14, -0.42]]}, {"site": "S2", "mean": -0.8, "tensor": [[-1.4, -0.22, -0.97], [-0.02, -0.28, 0.1], [-0.61, -0.02, -0.71]]}]}, "structure": {"cell": {"a": 12.118, "b": 8.934, "c": 5.573, "beta": 106.93}, "sites": [["Cu", "4c", 0.25, 0.25, 0], ["P", "4e", 0, 0.7483, 0.25], ["S", "8f", 0.0986, 0.3687, 0.0508], ["S", "8f", 0.1305, 0.1342, 0.6752]], "relaxed_in": "r²SCAN+rVV10", "starting_structure": "a calculated one from the Alexandria database"}, "ground_state": {"method": "r²SCAN+rVV10", "program": "dft", "energy_above_hull_meV_per_atom": 51, "magnetic_order": "none"}, "notes_on_the_results": {"notes": ["Where the gap without exact exchange is narrow or closed, as it is here, HSE06's electronic permittivity can be far off.", "The remaining notes are on the crystal's structure and ground state.", "The crystal's relaxation began in space group P-1 with 12 atoms in the primitive cell, and ended within 0.03 Å of the higher symmetry of space group C2/c.", "Learned potentials relaxed some other structures of this formula and put them higher, and DFT didn't calculate them, so one may still be lower."]}, "run_times": {"this_property": ["HSE06 single point (12 atoms, 36 k-points): 24 s on 16 vCPUs (Intel Xeon).", "HSE06 DFPT permittivity and Born charges with their ground state (12 atoms, 36 k-points, 6×6×6 k-mesh for the field's response in a reduced basis, 288-point k-mesh for the sum of the electric susceptibility, 12-point k-mesh for the exact exchange in that response): 24 min on 32 vCPUs (Intel Xeon).", "Together these used 13 vCPU-hours."]}}